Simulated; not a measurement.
{"formula": "Nb3Br8", "space_group": "R-3m", "property": "the electronic and static permittivities, Born charges and optical vibrations at Γ", "method": {"name": "the dielectric response, starting from the crystal as relaxed in PBE", "program": "our DFT code", "run_in": "PBE", "as_run": ["Our DFT code calculated the response to a field and the vibrations at Γ by perturbation theory in PBE, for the relaxed crystal, in its magnetic order."], "by_quantity": ["birefringence: PBE, of the electrons alone, at long wavelengths; in size", "refractive index: PBE, of the electrons alone, at long wavelengths"], "in_general": "Perturbation theory gives the electronic permittivity and, except in most magnets, the Born charges. Where it can't take the ground state's functional, another stands in. Harmonic vibrations give the ions' part. Against measurements, r²SCAN's electronic permittivity was typically 5% off (HSE06's 2%), at worst 31% high or 66% low, and the top frequency 3%. Across 120 crystals, r²SCAN's static permittivity was typically 4% off below 20, and 21% above. Our DFT code gives the electrons' response and force constants. A repeat uses VASP. Our own scripts take slopes where runs give only forces or Berry phases, impose symmetry and sum rules, find the modes, and apply Gonze and Lee's formulas.", "caveats": ["In our tests r²SCAN's ε∞ was 7% above measurement in GaAs, but 29% in Cu₂O, whose band edge has d states."]}, "notes": ["Our DFT code calculated the response to a field and the vibrations at Γ by perturbation theory in PBE, for the relaxed crystal, in its magnetic order."], "caution": "Some of these results are doubtful; see the notes after them.", "structure": {"cell": {"a": 7.161, "c": 43.622}, "sites": [["Nb", "18h", 0.1347, 0.8653, 0.4159], ["Br", "6c", 0, 0, 0.2185], ["Br", "6c", 0, 0, 0.3706], ["Br", "18h", 0.1649, 0.8351, 0.9503], ["Br", "18h", 0.1645, 0.8355, 0.5437]], "relaxed_in": "PBE", "starting_structure": "a measured one from the Crystallography Open Database"}, "values": {"electronic_permittivity": 7.09, "static_permittivity": 8.7, "refractive_index": 2.663, "birefringence": 0.226, "lowest_optical_vibration_at_Γ_in_cm⁻¹": 6, "highest_vibration_at_Γ_without_the_longitudinal_shift_in_cm⁻¹": 295, "highest_vibration_at_Γ_with_the_longitudinal_shift_in_cm⁻¹": 295}, "notes_on_the_results": {"notes": ["Electronic permittivity ε∞, with the ions held: 7.49 in the plane of a and b and 6.30 along c, with a mean of 7.09. Well below the gap and above the vibrations, the mean gives a refractive index of 2.663, and the birefringence is 0.226, with the lower index for a field along c. In PBE, whose gaps are usually too narrow, the least direct gap is only 0.39 eV, so the index and the figures that follow from it may be too large. In our tests r²SCAN's ε∞ was 7% above measurement in GaAs, but 29% in Cu₂O, whose band edge has d states.", "Born charges in e, as means over directions: Nb +1.93 (principal values +0.21, +1.80 and +3.77), Br1 −0.91 (principal values −1.31, −1.31 and −0.11), Br2 −0.07 (principal values −0.28, +0.03 and +0.03), Br3 −1.21 (principal values −2.72, −0.59 and −0.33), Br4 −0.39 (principal values −1.01, −0.49 and +0.34).", "Static permittivity, with the ions free and the cell held: 9.85 in the plane of a and b and 6.51 along c, with a mean of 8.74. Of the 1.65 that the ions add to the mean, 0.75 comes from the vibration at 192 cm⁻¹ (kinetic energy 61% Nb and 39% Br) and 0.41 from that at 168 cm⁻¹ (93% Br). The lowest vibration that adds 0.1 or more is at 62 cm⁻¹ (99% Br), and adds 0.12. The polar vibrations' mean frequency, weighted by what each adds and taken over inverse squares, is 137 cm⁻¹.", "Optical vibrations at Γ, without the longitudinal shift, run from 6 to 295 cm⁻¹, and number 63. The lowest one's kinetic energy is 69% Br and 31% Nb, and the highest one's 60% Nb and 40% Br. With the field that a long polar wave brings, the polar vibrations reach 292 cm⁻¹ at most, so the highest frequency is still the 295 of one that isn't polar.", "The lowest frequency is too near zero to tell whether the crystal would distort, since for such a vibration a real one under 20 cm⁻¹ can't be told from an imaginary one."], "on_the_method": {"caveats": ["In PBE, whose gaps are usually too narrow, the least direct gap is only 0.39 eV, so the index and the figures that follow from it may be too large.", "The lowest frequency is too near zero to tell whether the crystal would distort, since for such a vibration a real one under 20 cm⁻¹ can't be told from an imaginary one."]}}, "run_times": {"this_calculation": ["Our DFT code, PBE DFPT Γ-point phonons, permittivity and Born charges with their ground state (22 atoms, 64 k-points, 256-point k-mesh for the field's response in a reduced basis, spin-polarised): 21 min on 32 vCPUs (AMD EPYC)."]}}